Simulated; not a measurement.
{"formula": "HfCuSiP", "space_group": "P4/nmm", "property": "optical response and colour of a metal", "method": {"name": "r²SCAN", "program": "dft", "known_error": "In our tests on 21 metals, its reflectance near 633 nm missed the measured one by 4 percentage points in the median, but by 19 to 28 in copper, TiN and AuAl₂, and in an earlier test by 38 in VN."}, "notes": ["The spectrum is that of independent particles, without local fields or spin–orbit coupling. The free electrons' damping isn't calculated, but taken as 0.1 eV. The transitions between bands are smeared by 0.1 eV, and their lifetimes, which would smooth peaks and dips, are left out.", "A reflectance is a flat surface's at normal incidence, and the colour is that of its mirror reflection in daylight. They and ε are means over polarisations. The film is free-standing and has that mean ε, and the sunlight is AM1.5G. The sphere is far smaller than the wavelength, and a value for a range is a mean over photon energy.", "r²SCAN puts the filled d bands of Cu too high, so any transitions from them begin too low, in a true metal by some tenths of an eV.", "The lowest plasmon is taken as the first energy at which ε₁ rises through zero with an ε₂ under 2, or under 5 if that zero is sharp. The strongest peak of energy loss can lie far higher. Over 8 eV ε₁ often grazes zero, so the plasmon can be many eV wide, and another zero could have counted. Its energy hasn't been tested against measurement."], "structure": {"origin_choice": 2, "cell": {"a": 3.55, "c": 9.45}, "sites": [["Hf", "2c", 0.25, 0.25, 0.2735], ["Cu", "2a", 0.75, 0.25, 0], ["Si", "2b", 0.75, 0.25, 0.5], ["P", "2c", 0.25, 0.25, 0.8272]], "relaxed_in": "r²SCAN", "starting_structure": "a calculated one from the Alexandria database"}, "values": {"unscreened_plasma_energy_of_free_electrons_eV": 3.48, "least_unscreened_plasma_energy_over_polarisations_eV": 2.13, "polarisation_of_plasmon_and_onset": "across c", "lowest_plasmon_eV": 19.29, "interband_onset_eV": null, "reflectance_percent": {"450 nm": 44, "550 nm": 48, "633 nm": 46, "650 nm": 46}, "permittivity_at_633_nm": {"ε1": 8.6, "ε2": 17}, "interband_ε2": {"0.5 eV": 29, "0.75 eV": 32, "1 eV": 26, "1.25 eV": 20, "1.5 eV": 19, "2 eV": 17, "3 eV": 15, "5 eV": 15}, "colour_CIELAB": {"L*": 74, "a*": -3, "b*": 2, "C*": 4}, "sunlight_absorbed_by_an_opaque_piece_percent": 49, "daylight_through_a_10_nm_film_percent": 24, "width_of_hyperbolic_range_eV": 0.0, "absorption_of_a_small_sphere_in_water_um2_per_um3": {"400 to 700 nm": 12, "700 to 1350 nm": 5.1}, "mean_interband_ε2_from_800_to_2500_nm": 26}, "ground_state": {"method": "r²SCAN", "program": "dft", "energy_above_hull_meV_per_atom": 35, "magnetic_order": "none"}, "notes_on_the_results": {"notes": ["The free electrons' plasma energy is 3.48 eV (4.0 across c and 2.1 along c). The plasmon is given for light polarised across c, where the crystal conducts best. That polarisation's ε₁ first rises through zero at 1.24 eV, but with an ε₂ of 23 that is too damped to count as a plasmon. The lowest zero that is sharp, or has little loss, is the plasmon at 19.29 eV.", "Up to 8 eV, the mean ε₂ of the transitions between bands has a local peak of 33 at 0.7 eV. For light polarised across c, the ε₂ of the transitions between bands is already over 1 at 0.3 eV, the lowest energy that is looked at, so no onset is given. A clear window, in which it stays under 1 just above the plasmon, is looked for only where the plasmon lies under 5 eV.", "At 633 nm, depending on the polarisation, it reflects 44% across c and 49% along c, a contrast of 5 points.", "The absorption of a small sphere of it in water has no strong, clear peak between 0.5 and 5 eV, but rises to 34 μm² per μm³ by 5 eV. The sphere's plasmon needs ε₁ near −3.5 and a small ε₂.", "From 0.35 eV to 1.23 eV, ε₁ is negative for one polarisation and positive for another, and that is the widest of several such stretches. But to count as hyperbolic it has to be larger in size than ε₂ in both, and no such range is 0.05 eV wide. Within that stretch it comes nearest at 0.42 eV, where ε is −29 + 51i across c and 10 + 16i along c."]}, "run_times": {"this_property": ["r²SCAN single point with independent-particle optics (8 atoms, 486 k-points, 102 bands, k·p interpolation between the k-points): 58 s on 4 vCPUs (Intel Xeon)."]}}